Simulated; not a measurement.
{"material": "amorphous SiO₂/largely crystalline HfO₂ with an oxide layer of 50% Gd and 50% Sm, at 3.6×10¹⁴ cations/cm²", "family": "thinner and thicker dipole layers between amorphous silica and largely crystalline hafnia", "design": {"dopant": "Sm", "codopant": "Gd", "share": 50, "cations": 4}, "added_cations_1e14_per_cm2": {"Gd": 1.81, "Sm": 1.81}, "method": "Learned potentials made this structure. NEP89 quenched the two films, and PET-MAD relaxed them, and then, with every mass set to 25 u, melted the middle of the stack at 5000 K, held it at 3200 K for 4.5 ps, cooled it to 1400 K in 9 ps and then to 100 K, and relaxed it. r²SCAN in VASP at 420 eV (PAW, Γ point, dipole correction) then relaxed it for up to 12 steps, towards 0.12 eV/Å. Atoms tagged 0 stayed where the potentials put them, and those tagged 2 moved as one body. A threshold shift is the vacuum step of a blank, which is the same stack with a layer of HfO₂, less this stack's. The learned potential is poor for open 4f shells, so it melted Y in place of Gd, and only the DFT relaxation tells the two apart. There Gd is trivalent, with its 4f electrons held in the core, so their levels are left out of the gap. The learned potential is poor for open 4f shells, so it melted Y in place of Sm, and only the DFT relaxation tells the two apart. There Sm is trivalent, with its 4f electrons held in the core, so their levels are left out of the gap. Our DFT code has no PAW file of Eu, Gd or Yb with 4f in the core, so VASP calculated these cells. The undoped ones are our DFT code's. The blank's layer has as many cations as this one. What HSE06 adds to the blank is taken from a blank with eight. No cell was tested for whether bonds still join the silica to the hafnia.", "check_against_measurements": "At this dose the method failed its check. With La, Al and Y, mean shifts from the blank were 0.165 V off, where predicting no shift gives 0.166, though the three came out in the measured order. From the stack with no layer, which wasn't the check's zero, they were 0.05 V off. The measured values were interpolated or scaled from other doses, and the other elements and quantities are unchecked at this one. Measured with Gd alone, in other stacks: about −0.35 V from a cap of unknown dose, though +0.11 V without the gate's silicon overlayer (Caraveo-Frescas et al., Applied Physics Letters, 2012). No measured shift was compared for Sm.", "limits": "There is no silicon channel, gate metal or fixed charge, and the layer was put at the interface by hand. The potentials have no explicit long-range electrostatics. PET-MAD's energies favour large dipoles more than r²SCAN's do, so it probably exaggerates differences between layers. The slab's free faces can set its gap. The melt's height is fixed by an assumed volume for each oxide, which the added thickness mostly repeats.", "note": "This is one small glass. Its step scatters from glass to glass by 0.6 to 1.2 V, depending on the layer, so only the mean of many is a prediction. A state's shares are of its weight inside VASP's PAW spheres, and another division would give other shares.", "caution": "Some of these results are doubtful; see the notes after them.", "zero_of_the_shifts": "The blank only adds HfO₂ to HfO₂, which should shift nothing, yet its vacuum step lies 0.21 ± 0.05 V from that of the stack with no layer, for an unknown cause. So the zero of these shifts is unsure by about that much, and those from the blank were mostly more negative than the measured ones.", "threshold_shift_of_all_cells_V": {"mean": -0.301, "standard_error": 0.076, "cells": 128, "mean_from_the_stack_with_no_layer": -0.088}, "r2SCAN": {"vacuum_step_hafnia_less_silica_eV": -1.955, "slab_gap_eV": 3.602, "highest_filled_state_shares": {"O": 0.92, "Si": 0.0, "Hf": 0.05, "Sm": 0.01, "Gd": 0.02}, "lowest_empty_state_shares": {"O": 0.15, "Si": 0.0, "Hf": 0.79, "Sm": 0.0, "Gd": 0.05}, "threshold_shift_V": 0.035, "largest_force_left_eV_per_angstrom": 0.158, "dopants": {"Gd": {"effective_coordination_number": 4.98, "oxygen_bond_angstrom": 2.263, "share_of_its_oxygens_on_Si": 0.18, "share_of_its_oxygens_on_Hf": 0.82}, "Sm": {"effective_coordination_number": 5.34, "oxygen_bond_angstrom": 2.349, "share_of_its_oxygens_on_Si": 0.44, "share_of_its_oxygens_on_Hf": 0.56}}, "Si_O_Si_bridges": 45, "oxygens_on_one_Si": 6, "O_O_bonds": 0}, "structure_from_the_learned_potentials": {"cell_angstrom": [10.5, 10.5, 28.0], "elements": "O O O O O O O O Si O Si O O O Si O Si O O Si O Si O O Si Si Si O O O Si O O O Si O Si O O O Si O O O O O O O O Si Si Si Si O Si O O O O Si O O Si O Si O Si O O O Si Si Hf O O Hf Hf O O O O Hf O O O O O Hf O Hf O O O O Hf O O Hf O Hf O Hf O O O O O O Hf O O O O Hf Hf Hf O Hf O O Hf O O O Hf O Hf O O O Hf Hf O O Hf O Hf O O O Hf O Hf O Sm Gd O O Sm O O O O Gd", "tags": "0010101011011011001010000001111001010101011010001010001011110011101010112121222212122121111211212112121222112222121121221121221221221121111212111111111111", "positions_angstrom": [[5.346, 7.885, 5.495], [6.791, 5.822, 5.896], [7.887, 9.907, 10.205], [0.037, 2.566, 6.711], [6.386, 5.855, 12.352], [3.437, 4.273, 8.13], [8.964, 5.776, 11.982], [1.665, 0.792, 5.743], [3.856, 9.138, 12.482], [7.89, 1.92, 10.314], [1.586, 2.216, 6.505], [7.369, 4.86, 10.059], [1.779, 10.046, 9.806], [2.336, 8.826, 7.241], [8.334, 0.697, 9.348], [1.921, 3.466, 10.117], [7.77, 0.373, 6.344], [4.191, 5.452, 5.871], [7.76, 3.565, 12.392], [1.474, 7.513, 7.718], [5.828, 1.908, 11.884], [8.383, 5.905, 6.165], [7.542, 0.557, 7.939], [5.347, 9.317, 7.691], [9.937, 8.491, 5.955], [5.214, 8.133, 8.806], [2.143, 9.734, 5.88], [1.049, 3.656, 12.776], [5.018, 8.071, 12.093], [3.953, 8.474, 9.685], [0.452, 0.2, 10.476], [5.153, 6.782, 7.89], [8.458, 3.424, 8.03], [3.233, 2.422, 12.166], [2.932, 2.97, 8.945], [4.143, 0.026, 11.666], [5.375, 6.476, 6.293], [7.616, 8.209, 12.068], [8.534, 5.994, 7.79], [2.514, 8.503, 11.792], [9.028, 3.075, 6.532], [8.327, 1.202, 12.917], [9.935, 5.012, 9.679], [8.937, 9.77, 6.044], [0.887, 6.408, 11.498], [9.098, 7.178, 5.418], [3.725, 9.862, 5.439], [1.899, 6.135, 6.938], [9.956, 0.681, 9.249], [8.52, 4.809, 8.9], [6.308, 7.425, 12.749], [2.922, 4.879, 6.699], [5.168, 9.394, 6.063], [10.449, 7.977, 7.409], [7.87, 8.332, 10.423], [0.84, 8.941, 5.176], [6.537, 7.839, 9.684], [0.806, 1.502, 11.414], [9.187, 7.484, 10.087], [1.754, 2.819, 11.609], [6.382, 10.398, 5.63], [2.355, 1.893, 7.891], [2.42, 8.594, 10.174], [4.112, 2.113, 9.772], [7.427, 2.054, 11.867], [8.192, 1.866, 5.835], [4.344, 1.596, 11.324], [2.261, 3.598, 5.907], [1.676, 7.426, 9.309], [8.988, 4.465, 5.68], [10.01, 6.22, 10.788], [7.586, 5.009, 11.681], [3.86, 2.43, 22.399], [0.39, 8.01, 14.124], [2.571, 4.184, 22.769], [3.912, 7.889, 15.586], [1.194, 4.182, 21.299], [0.072, 9.433, 21.003], [7.852, 5.926, 20.808], [7.846, 9.427, 20.808], [6.626, 4.608, 19.072], [3.856, 9.43, 22.4], [3.894, 0.045, 18.56], [5.325, 5.931, 21.001], [5.01, 7.68, 22.82], [9.227, 1.221, 18.531], [2.598, 9.431, 20.816], [5.18, 5.9, 18.211], [9.164, 4.212, 18.289], [9.892, 4.936, 16.383], [8.345, 6.328, 16.81], [7.816, 7.679, 22.761], [5.401, 2.463, 17.628], [3.717, 4.527, 18.514], [1.193, 7.683, 21.301], [6.291, 7.49, 19.11], [2.565, 0.681, 22.771], [2.113, 9.44, 18.457], [8.806, 8.929, 15.335], [3.862, 5.93, 22.397], [5.47, 9.045, 16.576], [6.445, 4.182, 21.294], [6.53, 0.603, 19.25], [10.257, 7.683, 22.824], [5.012, 4.181, 22.822], [2.568, 7.684, 22.772], [2.225, 2.217, 17.393], [1.148, 4.103, 19.199], [9.105, 9.43, 22.392], [2.602, 5.934, 20.816], [0.074, 2.433, 21.003], [5.321, 9.433, 21.004], [1.017, 5.829, 16.926], [9.107, 2.432, 22.393], [0.439, 9.288, 15.567], [0.403, 2.407, 18.23], [5.008, 0.682, 22.824], [3.75, 2.305, 18.551], [7.815, 0.683, 22.757], [10.255, 0.682, 22.821], [8.345, 5.988, 18.845], [5.627, 6.438, 16.428], [7.818, 4.184, 22.77], [1.428, 7.695, 19.242], [6.438, 0.682, 21.292], [7.849, 2.44, 20.809], [5.658, 9.483, 18.486], [0.077, 5.934, 21.008], [10.259, 4.18, 22.823], [1.234, 0.652, 19.221], [1.192, 0.682, 21.299], [9.106, 5.93, 22.395], [7.637, 9.296, 17.715], [9.263, 7.64, 19.206], [6.441, 7.682, 21.291], [2.357, 8.995, 16.447], [2.1, 5.865, 18.584], [3.028, 6.472, 14.672], [0.153, 9.475, 17.601], [2.6, 2.428, 20.817], [7.245, 7.971, 16.106], [5.322, 2.433, 21.003], [9.139, 9.633, 18.892], [10.23, 2.898, 16.32], [9.155, 9.61, 13.182], [1.196, 6.056, 13.559], [6.37, 7.763, 14.302], [0.093, 0.405, 14.5], [10.08, 2.547, 14.002], [3.644, 7.229, 18.05], [9.961, 4.804, 14.476], [3.775, 9.222, 14.071], [10.269, 9.65, 11.44], [7.406, 2.504, 18.48]]}, "structure_after_r2SCAN": {"cell_angstrom": [10.5, 10.5, 28.0], "elements": "O O O O O O O O Si O Si O O O Si O Si O O Si O Si O O Si Si Si O O O Si O O O Si O Si O O O Si O O O O O O O O Si Si Si Si O Si O O O O Si O O Si O Si O Si O O O Si Si Hf O O Hf Hf O O O O Hf O O O O O Hf O Hf O O O O Hf O O Hf O Hf O Hf O O O O O O Hf O O O O Hf Hf Hf O Hf O O Hf O O O Hf O Hf O O O Hf Hf O O Hf O Hf O O O Hf O Hf O Sm Gd O O Sm O O O O Gd", "tags": "0010101011011011001010000001111001010101011010001010001011110011101010112121222212122121111211212112121222112222121121221121221221221121111212111111111111", "positions_angstrom": [[5.346, 7.885, 5.495], [6.791, 5.822, 5.896], [7.802, 9.922, 10.237], [0.037, 2.566, 6.711], [6.29, 5.87, 12.326], [3.437, 4.273, 8.13], [8.894, 5.824, 11.977], [1.665, 0.792, 5.743], [3.713, 9.168, 12.612], [7.789, 1.928, 10.326], [1.586, 2.216, 6.505], [7.348, 4.873, 10.042], [1.715, 10.034, 9.859], [2.336, 8.826, 7.241], [8.277, 0.703, 9.376], [1.882, 3.484, 10.096], [7.77, 0.373, 6.344], [4.191, 5.452, 5.871], [7.691, 3.606, 12.379], [1.474, 7.513, 7.718], [5.713, 1.963, 11.923], [8.383, 5.905, 6.165], [7.542, 0.557, 7.939], [5.347, 9.317, 7.691], [9.937, 8.491, 5.955], [5.214, 8.133, 8.806], [2.143, 9.734, 5.88], [0.874, 3.742, 12.757], [4.95, 8.166, 12.278], [3.962, 8.503, 9.709], [0.397, 0.21, 10.543], [5.153, 6.782, 7.89], [8.458, 3.424, 8.03], [3.118, 2.521, 12.204], [2.932, 2.97, 8.945], [3.994, 0.088, 11.845], [5.375, 6.476, 6.293], [7.522, 8.17, 12.032], [8.534, 5.994, 7.79], [2.468, 8.489, 11.81], [9.028, 3.075, 6.532], [8.157, 1.251, 12.956], [9.916, 5.04, 9.705], [8.937, 9.77, 6.044], [0.814, 6.486, 11.546], [9.098, 7.178, 5.418], [3.725, 9.862, 5.439], [1.899, 6.135, 6.938], [9.896, 0.665, 9.306], [8.52, 4.809, 8.9], [6.247, 7.424, 12.791], [2.922, 4.879, 6.699], [5.168, 9.394, 6.063], [10.449, 7.977, 7.409], [7.828, 8.342, 10.416], [0.84, 8.941, 5.176], [6.522, 7.811, 9.674], [0.754, 1.544, 11.422], [9.168, 7.534, 10.081], [1.642, 2.903, 11.611], [6.382, 10.398, 5.63], [2.355, 1.893, 7.891], [2.414, 8.597, 10.19], [4.054, 2.101, 9.828], [7.306, 2.095, 11.868], [8.192, 1.866, 5.835], [4.217, 1.637, 11.405], [2.261, 3.598, 5.907], [1.688, 7.424, 9.31], [8.988, 4.465, 5.68], [9.968, 6.268, 10.791], [7.519, 5.049, 11.662], [3.296, 2.654, 22.552], [0.021, 8.14, 14.321], [2.007, 4.407, 22.922], [3.397, 8.031, 15.859], [0.63, 4.405, 21.452], [-0.492, 9.656, 21.156], [7.288, 6.149, 20.962], [7.283, 9.65, 20.961], [6.132, 4.847, 19.211], [3.293, 9.654, 22.553], [3.372, 0.243, 18.694], [4.761, 6.154, 21.154], [4.447, 7.904, 22.973], [8.716, 1.405, 18.75], [2.034, 9.654, 20.97], [4.682, 6.117, 18.355], [8.726, 4.375, 18.504], [9.358, 5.098, 16.49], [7.822, 6.463, 17.013], [7.252, 7.902, 22.914], [4.808, 2.655, 17.808], [3.218, 4.752, 18.713], [0.63, 7.906, 21.454], [5.662, 7.752, 19.285], [2.002, 0.904, 22.924], [1.585, 9.679, 18.673], [8.445, 9.101, 15.63], [3.298, 6.154, 22.55], [5.031, 9.224, 16.651], [5.882, 4.405, 21.447], [5.989, 0.803, 19.413], [9.693, 7.906, 22.977], [4.449, 4.404, 22.975], [2.004, 7.907, 22.925], [1.652, 2.5, 17.568], [0.652, 4.325, 19.397], [8.541, 9.654, 22.545], [2.038, 6.158, 20.969], [-0.489, 2.656, 21.156], [4.757, 9.656, 21.157], [0.4, 6.011, 17.181], [8.543, 2.655, 22.546], [-0.016, 9.409, 15.815], [-0.168, 2.654, 18.415], [4.444, 0.905, 22.977], [3.163, 2.53, 18.727], [7.251, 0.906, 22.91], [9.691, 0.905, 22.974], [7.912, 6.132, 19.037], [5.122, 6.682, 16.568], [7.254, 4.407, 22.923], [0.932, 7.901, 19.415], [5.874, 0.906, 21.445], [7.285, 2.663, 20.962], [5.15, 9.702, 18.574], [-0.486, 6.157, 21.161], [9.696, 4.403, 22.976], [0.742, 0.912, 19.402], [0.628, 0.905, 21.452], [8.543, 6.153, 22.548], [7.123, 9.488, 17.89], [8.722, 7.839, 19.384], [5.877, 7.906, 21.444], [1.878, 9.188, 16.672], [1.589, 6.069, 18.76], [2.589, 6.558, 14.99], [-0.335, 9.698, 17.84], [2.036, 2.652, 20.97], [6.823, 8.143, 16.244], [4.758, 2.656, 21.156], [8.604, 9.831, 19.076], [9.643, 3.079, 16.508], [8.928, 9.594, 13.275], [0.89, 6.179, 13.667], [6.51, 7.692, 14.339], [-0.196, 0.505, 14.723], [9.827, 2.651, 14.054], [3.114, 7.378, 18.142], [9.698, 4.953, 14.61], [3.51, 9.18, 14.2], [10.194, 9.708, 11.554], [6.858, 2.694, 18.601]]}, "notes_on_the_results": {"known_limit": "Where our DFT code holds a lanthanide's 4f shell in the core, it uses pslibrary's PAW files with an added f projector. That projector was set by agreement with VASP, so a repeat in VASP isn't wholly independent. "}, "run_times": ["melt and quench of 2 cells with the learned potential PET-MAD, 64 runs (154 atoms): 2,703 to 4,880 s each on 4 vCPUs (AMD EPYC).", "r²SCAN relaxation in VASP, 128 runs (154 atoms): 825 to 3,685 s each on 16 vCPUs (AMD EPYC, Intel Xeon).", "HSE06 single point in VASP, 4 runs (154 atoms): 1,452 to 1,565 s each on 16 vCPUs (AMD EPYC)."]}